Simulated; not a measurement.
{"formula": "CaY3Sb4", "space_group": "P2/c", "property": "orbital make-up of the electronic states", "method": {"name": "r²SCAN+rVV10, with Löwdin's projections of the states", "program": "our DFT code", "known_error": "In our tests on 61 crystals, our DFT code and VASP agreed within 0.05 eV on a centre and 1 point on a share nine times in ten, but another choice of orbitals often changes a share by 10 to 60% of itself, and typically moves a centre by 0.1 eV, or by 0.3 for an early metal's d and 0.7 for a metal's p."}, "notes": ["Our DFT code projects the states on free atoms' orbitals, made orthogonal by Löwdin's method, and our own script averages over energy, so counts and shares are approximate.", "A shell's centre is the mean energy of the middle 80% of its filled states, over all its element's atoms, and its marks are the means around their 10% and 90% points. Its count includes its share of the bonds, so a formally empty shell has one too.", "Energies are from the Fermi level, and states are counted down to −17 eV. A shell may have gaps between its marks, so its centre is a mean and needn't be a level. Weight in a distant band can pull a mark far out, and the centre too.", "Densities of states are of both spins, and are converged to about 5%, except beside narrow peaks and in dips. Those at the Fermi level are averaged over about 0.1 eV, so beside a steep edge they take in its tail.", "The rest of the states lies in shells that aren't named, such as most elements' outer s, or in no orbital, as between the atoms. Most metals' empty p shells aren't projected on, so their neighbours' counts and shares take in part of that weight.", "The empty d shell of Ca is projected on for the shares, and not for the counts.", "The d shells of Ca and Y are wide enough to take in part of the neighbours' states, so their weight in the filled states and at the Fermi level can be too high.", "These states are calculated without spin–orbit coupling, which would split Sb 5p."], "values": {"filled_shells": {"Y 4d": {"electrons_per_atom": 2.0, "centre_eV": null, "lower_mark_eV": null, "upper_mark_eV": -0.6}, "Sb 5s": {"electrons_per_atom": 1.6, "centre_eV": -8.41, "lower_mark_eV": -8.9, "upper_mark_eV": -7.5}, "Sb 5p": {"electrons_per_atom": 4.1, "centre_eV": -1.5, "lower_mark_eV": -2.8, "upper_mark_eV": -0.4}}, "states_at_the_fermi_level_per_eV_per_atom": 0.33, "mean_states_per_eV_per_atom_in_ranges_from_the_fermi_level": {"−1.5 to 0 eV": 1.08, "−0.3 to 0 eV": 0.5, "0 to 0.3 eV": 0.24, "0 to 1.5 eV": 0.14}, "shares_at_the_fermi_level_percent": {"Sb 5p": 70, "Y 4d": 20, "Ca 3d": 8, "the rest": 2}, "states_at_the_fermi_level_per_eV_per_atom_of_its_element": {"Ca 3d": 0.21, "Y 4d": 0.18, "Sb 5s": 0.003, "Sb 5p": 0.47}}, "structure": {"cell": {"a": 7.642, "b": 8.807, "c": 7.599, "beta": 109.53}, "sites": [["Ca", "2e", 0, 0.1235, 0.25], ["Y", "2e", 0, 0.6264, 0.25], ["Y", "2f", 0.5, 0.3744, 0.25], ["Y", "2f", 0.5, 0.876, 0.25], ["Sb", "4g", 0.2519, 0.3782, 0.503], ["Sb", "4g", 0.2568, 0.1287, 0.9996]], "relaxed_in": "r²SCAN+rVV10", "starting_structure": "a calculated one from the Alexandria database"}, "ground_state": {"method": "r²SCAN+rVV10", "program": "our DFT code", "energy_above_hull_meV_per_atom": 43, "magnetic_order": "none"}, "notes_on_the_results": {"notes": ["Part of Y 4d lies far down, among the s bands, which pull its lower mark down to −7.1 eV, and can pull its centre too, which comes out at −1.91 eV, so neither is given as a value.", "Within 1.5 eV of the Fermi level the density of states, per eV and atom and averaged over about 0.1 eV, is highest (1.74) at −0.95 eV. It stays above half of that from −1.58 to −0.63 eV, which reaches beyond those 1.5 eV. Within 1.5 eV of the Fermi level it is lowest (0.064) at +0.75 eV."]}, "run_times": {"this_property": ["Our DFT code, r²SCAN+rVV10 single point with density of states, 2 runs (16 atoms, 100 k-points, 648-point k-mesh for the density of states): 61 s to 2.1 min each on 16 vCPUs.", "Of these, the runs added for the analysis of the shells (methods run: r²SCAN+rVV10) used 33 vCPU-minutes.", "Of these, the runs added for the analysis of the Fermi level (methods run: r²SCAN+rVV10) used 16 vCPU-minutes.", "A calculation may also rest on runs that weren't added for it."]}}